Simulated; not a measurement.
{"formula": "BaCa2MgPd", "space_group": "P4/mmm", "property": "plasma frequency and Fermi velocity", "method": {"name": "r²SCAN", "program": "The DFT code and BoltzTraP2 26.3.1", "known_error": "In our tests on 28 metals, its plasma frequencies missed the measured ones by 13% in the median and were mostly too high, most of all in the magnets Fe and FeSn, at 1.7 and 2.6 times the measured."}, "notes": ["BoltzTraP2 interpolated the bands from 294 irreducible k-points. The sums over the Fermi surface are at 300 K, without spin–orbit coupling. The plasma frequency is Drude's, unscreened. All electrons are taken to have one mean free path λ, which isn't calculated. Correlations that make electrons heavier are left out.", "These are the figures of the magnetic order that is given, and can change much with that order.", "The remaining notes are on the crystal's structure and ground state.", "r²SCAN can give a metal moments that are too large, or that the real one lacks, and can choose the wrong order."], "values": {"plasma_frequency_eV": 3.08, "rms_fermi_velocity_1e5_m_per_s": 4.92, "resistivity_times_mean_free_path_1e-16_ohm_m2": 26.8, "lowest_plasma_frequency_eV": 2.92, "highest_plasma_frequency_eV": 3.36, "resistivity_times_mean_free_path_along_best_axis_1e-16_ohm_m2": 22.4, "resistivity_times_mean_free_path_along_worst_axis_1e-16_ohm_m2": 29.7, "spin_polarisation_of_current_percent": 6}, "structure": {"cell": {"a": 5.625, "c": 5.449}, "sites": [["Ba", "1a", 0, 0, 0], ["Ca", "2e", 0, 0.5, 0.5], ["Mg", "1c", 0.5, 0.5, 0], ["Pd", "1d", 0.5, 0.5, 0.5]], "relaxed_in": "r²SCAN", "starting_structure": "a calculated one from the Alexandria database"}, "ground_state": {"method": "r²SCAN", "program": "dft", "energy_above_hull_meV_per_atom": 63, "magnetic_order": "ferromagnetic"}, "notes_on_the_results": {"notes": ["The plasma frequency is 2.92 eV in the ab plane and 3.36 along c, with a root mean square of 3.08.", "The resistivity times λ is 29.7 × 10⁻¹⁶ Ω m² in the ab plane and 22.4 along c, with a harmonic mean of 26.8.", "The mean plasma frequency is 2.24 eV for the majority spin and 2.11 eV for the minority spin, which add in squares. In these sums the two spins have 0.28 and 0.24 states per eV and atom, with root-mean-square velocities of 4.89 and 4.95 × 10⁵ m/s. With one relaxation time, the current's spin polarisation is 6%, in favour of the majority spin."]}, "run_times": {"this_property": ["r²SCAN single point with band energies (5 atoms, 500 k-points, bands at 54 k-points, spin-polarised): 38 s on 4 vCPUs (Intel Xeon).", "r²SCAN single point with band energies, 4 runs (5 atoms, 500 k-points, spin-polarised): from 9 s (bands at 128 k-points) to 15 s (bands at 320 k-points) on 16 vCPUs (AMD EPYC), summing to 48 s.", "BoltzTraP2, band interpolation and Boltzmann transport, 3 runs (5 atoms): from 5 s (9 bands, 54 irreducible k-points) to 6 s (10 bands, 294 irreducible k-points) on 4 vCPUs (AMD EPYC), summing to 16 s.", "Together these used 16 vCPU-minutes."]}}